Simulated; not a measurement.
{"formula": "Ru4Si3", "space_group": "Pnma", "property": "Bader charges", "method": {"name": "r²SCAN, with Bader's analysis of the density", "program": "our DFT code", "known_error": "In our tests on over 100 crystals, our DFT code's and VASP's mean charges of an element differed by 0.01 e in the median, and by about 0.3 e at most, in perchlorates, where our DFT code's match a calculation with all the electrons."}, "notes": ["Sites are numbered by element in the order of the structure's list, and are given only where an element's atoms differ by 0.05 e or more.", "A Bader charge is not an oxidation state: in a salt it's usually smaller, and in an alloy it also counts how the atoms share the space.", "Our own script averages the atoms' charges, and gives any maximum of the density on a bond between two like atoms of a non-metal or metalloid to those atoms.", "Electrons between the atoms, as in an electride, count as an atom's unless the density has a maximum there."], "structure": {"cell": {"a": 5.177, "b": 4.008, "c": 17.13}, "sites": [["Ru", "4c", 0.0094, 0.25, 0.1067], ["Ru", "4c", 0.1733, 0.25, 0.5294], ["Ru", "4c", 0.3414, 0.25, 0.8361], ["Ru", "4c", 0.346, 0.25, 0.2358], ["Si", "4c", 0.0042, 0.25, 0.3965], ["Si", "4c", 0.1506, 0.25, 0.9663], ["Si", "4c", 0.377, 0.25, 0.69]], "relaxed_in": "r²SCAN", "starting_structure": "a calculated one from the Materials Project"}, "values": {"mean_charges_e": {"Ru": -0.65, "Si": 0.87}, "charges_of_unlike_sites_e": {"Ru1": -0.59, "Ru2": -0.83, "Ru3": -0.78, "Ru4": -0.41, "Si1": 0.91, "Si2": 0.94, "Si3": 0.75}, "mean_basin_volumes_Å3": {"Ru": 15.1, "Si": 9.5}}, "ground_state": {"method": "r²SCAN", "program": "our DFT code", "energy_above_hull_meV_per_atom": 11, "magnetic_order": "none"}, "run_times": {"this_property": ["Our DFT code, r²SCAN single point with Bader charges (28 atoms, 252 k-points): 33 s on 16 vCPUs (AMD EPYC)."]}}